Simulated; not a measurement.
{"formula": "Ba6PdCu", "space_group": "P-31c", "property": "surface energy and work function", "of": {"face": "(1 0 -1 0)", "termination": "Ba4Cu, with Ba4Pd2 at 2.25 Å beneath it as cut"}, "method": {"name": "r²SCAN on a slab", "program": "dft", "known_error": "In our r²SCAN tests on four faces of Fe and Ni, work functions were 0.25 to 1.0 eV too low, and Fe's mean surface energy matched measurement; other magnets' are untested."}, "notes": ["The slab was started in the crystal's magnetic order, and no other was tried at the face.", "The surface stress is rough: in our test on one face of a metal, it went from 0.8 to 1.9 N/m with the mesh and the thickness.", "The cut breaks 3.3 Ba–Cu (3.27 Å) bonds per nm², for the two new faces together.", "The slab is bare and stoichiometric. A learned potential (PET-OMat) chose its cut and starting positions, from which r²SCAN relaxed it. A reconstruction may have been missed, and no other thickness was tried.", "The remaining notes are on the crystal's structure and ground state.", "r²SCAN can give a metal moments that are too large, or that the real one lacks, and can choose the wrong order."], "caution": "Some of these results are doubtful; see the notes after them.", "structure": {"cell": {"a": 7.938, "c": 15.184}, "sites": [["Ba", "12i", 0.0058, 0.3288, 0.123], ["Pd", "2b", 0, 0, 0], ["Cu", "2c", "1/3", "2/3", 0.25]], "relaxed_in": "r²SCAN", "starting_structure": "a calculated one from the Alexandria database", "slab": {"atoms": 32, "thickness_A": 13.7, "surface_cell": {"a": 7.94, "b": 15.18, "gamma": 90.0}}}, "values": {"surface_energy_J_per_m2": 0.36, "work_function_eV": 2.35, "tensile_surface_stress_averaged_over_directions_N_per_m": 0.2, "outer_atoms_move_out_from_slab_middle_A": {"Ba": -0.01, "Cu": -0.14}}, "ground_state": {"method": "r²SCAN", "program": "dft", "energy_above_hull_meV_per_atom": 30, "magnetic_order": "ferromagnetic", "kind_of_order_is_decided_in_this_method": false}, "notes_on_the_results": {"notes": ["The atoms of so soft a crystal can stay where the learned potential left them, with forces under the limit, so the outer atoms' moves are unsure.", "Another cut of this face gives 0.43 J/m².", "The remaining notes are on the crystal's structure and ground state.", "The magnetic order is undecided, since no order with opposed spins was tried."]}, "run_times": {"this_property": ["The learned potential PET-OMat, first guess at the structure, which DFT may not use (16 atoms): 8 s on 4 vCPUs (AMD EPYC).", "The learned potential PET-OMat, screening and relaxations of candidate slabs, 3 runs (at most 96 atoms): from 29 s (1 face) to 5.2 min (14 faces) on 16 vCPUs, summing to 7.6 min.", "r²SCAN relaxation in a fixed cell, 6 runs (spin-polarised, cell with vacuum): from 2.4 min (16 atoms, 25 k-points, 4 steps) to 72 min (32 atoms, 15 k-points, 6 steps) on 16 vCPUs, summing to 2.2 h.", "r²SCAN relaxation in a fixed cell (64 atoms, 9 k-points, spin-polarised, cell with vacuum, 20 steps): 2.7 h on 32 vCPUs (Intel Xeon).", "r²SCAN single point, 12 runs (spin-polarised): from 71 s (16 atoms, 49 k-points, cell with vacuum) to 2.6 h (64 atoms, 16 k-points, cell with vacuum) on 16 vCPUs, summing to 5.8 h.", "Together these used 218 vCPU-hours.", "These runs were for 7 cuts of its faces together."]}}